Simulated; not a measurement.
{"formula": "Cu2HgSiTe3S", "space_group": "Cm", "property": "point defect", "of": {"defect": "Te vacancy", "site": ["Te", "2a", 0.6353, 0, 0.1895]}, "method": {"name": "r²SCAN+rVV10 supercell at one k-point, searched from several starting structures in PBEsol, corrected for its size, and set against HSE06's band edges", "program": "VASP 6.6.1, with our DFT code for the band edges and the permittivity, and pydefect 0.10.1 for the correction", "known_error": "Seven anion vacancies' levels were 0.6 eV from measured ones on average; formation energies were 0.5 eV off for Schottky and Frenkel pairs, nearly all in halides, and a like calculation of neutral oxygen vacancies was 0.8 eV off."}, "notes": ["Charges from +2 to −2 were calculated, in a supercell of 48 atoms whose images lie 11.0 Å apart. There, at one mean-value k-point, away from Γ, VASP relaxed 15 defect structures with PBEsol, and then, with r²SCAN+rVV10, the best at each charge that the defect held. A relaxation stops, often at its first step in the second functional, once it is predicted to gain under 4 meV more in the first or 8 meV in the second, and that gain is counted. One that runs out of steps may have up to 50 meV left. The size correction (after Kumagai and Oba) uses a static permittivity of 12.1 to 16.6 by axis, from our DFT code's perturbation theory with r²SCAN. That functional gives this crystal a direct gap of only 0.38 eV, so the permittivity is a rough one, from a coarse k-mesh that avoids the points of high symmetry. Of two sites it is on the one that is lowest at a charge of +2, by 0.21 eV in PBEsol. Its other charges were started only there, and on another site its levels may differ.", "The remaining notes are on the crystal's structure and ground state.", "r²SCAN+rVV10 puts Cu's and Ag's filled d levels too high, so such a compound's gap is typically 0.6 to 1.1 eV too narrow, and can close."], "caution": "Some of these results are doubtful; see the notes after them.", "values": {"host_band_gap_eV": 0.79, "stable_charges": [0, -1], "transition_levels": [{"charges": "0/-1", "above_valence_band_eV": 0.57, "below_conduction_band_eV": 0.22}], "formation_energy_with_fermi_level_at_valence_band_top_eV": {"+2": 1.89, "0": 1.43, "-1": 2.0, "-2": 2.87}, "formation_energy_with_fermi_level_in_mid_gap_eV": 1.43, "growth_for_these_energies": {"favours_the_defect": "most", "chemical_potentials_from_elements_at_0_K_eV": {"Te": -0.13}, "in_equilibrium_with": ["the phases into which the crystal would decompose, in its place", "solid Cu₄Si from our own calculations", "solid SiS₂ from the Materials Project", "solid Cu₅Si₂S₇ (structure by analogy)", "solid Cu₃SiTe₄ from Alexandria"]}, "unpaired_electrons": {"0": 0, "-1": 1}, "capture_of_a_carrier": {"charge_before": -1, "captures": "hole", "zero_phonon_line_eV": 0.57, "relaxation_energy_eV": 0.13, "mean_phonon_energy_meV": 19, "huang_rhys_factor": null, "classical_barrier_to_nonradiative_capture_eV": 0.36, "emission_peak_if_radiative_eV": 0.44, "emission_width_at_300_K_eV": 0.2}}, "structure": {"cell": {"a": 8.411, "b": 8.466, "c": 7.002, "beta": 125.91}, "sites": [["Cu", "4b", 0, 0.2233, 0], ["Hg", "2a", 0.5018, 0, 0.4775], ["Si", "2a", 0.0093, 0, 0.455], ["Te", "2a", 0.6353, 0, 0.1895], ["Te", "4b", 0.1296, 0.2261, 0.7465], ["S", "2a", 0.0992, 0, 0.2227]], "relaxed_in": "r²SCAN+rVV10", "starting_structure": "a calculated one from the Open Quantum Materials Database"}, "ground_state": {"method": "r²SCAN+rVV10", "program": "our DFT code", "energy_above_hull_meV_per_atom": 45, "magnetic_order": "none"}, "notes_on_the_results": {"notes": ["Aligned by the mean electrostatic potential, HSE06's valence-band top lies 0.44 eV below r²SCAN+rVV10's, and its conduction-band bottom 0.13 eV above r²SCAN+rVV10's, whose gap is 0.22 eV with the supercell's settings. These values leave out spin–orbit coupling, which narrows the ground state's gap by 0.06 eV. Unless it is said below, a deep level stays put while those edges move, so its depth changes by that edge's shift.", "No positive state was found to be stable in the gap (though the crossing (+2/0) lies only 0.23 eV inside the valence band).", "At a charge of 0, one Hg atom nearby moves 2.4 Å, into the empty site, and then has 1 Si at 2.60 Å, 1 Cu at 2.73 Å and 1 Te at 3.15 Å. At a charge of −1, with one unpaired electron and 37% of the atoms' spin on one Si and one Hg, one Hg atom nearby moves 2.8 Å, into the empty site, and then has 1 Si at 2.70 Å and 2 Cu at 2.81 Å.", "At a charge of +2 it or the atoms near it can rearrange, but the best such structure that was found misses being stable by 0.46 eV where it comes nearest: its nearest Si (at first 2.55 Å away) moves about 0.7 Å outwards, its 2 nearest Cu (at first 2.60 Å away) move about 0.6 Å outwards, and its nearest Hg (at first 2.83 Å away) moves about 0.5 Å outwards.", "These energies put the crystal 45 meV per atom above its competing phases of other formulas, so it is taken as level with them, which narrows the chemical potentials' range or fixes them.", "At a charge of −1 the defect can capture a hole from the valence-band top, which frees 0.57 eV. The atoms then move, by 15.7 amu^½ Å in mass-weighted distance, and give 0.13 eV to phonons, so the emission peaks at 0.44 eV. Of that relaxation, 0.03 eV is the correction for the cell's size, mostly for the ions' polarisation beyond it. The motion and its forces are only those within the cell. By the forces that set off that motion, the phonons' mean energy is 19 meV, and so the Huang–Rhys factor is 7.0. That makes the band 0.12 eV wide at half its height in the cold, and 0.20 eV at 300 K. The two states' parabolas cross 0.36 eV up, which is the classical barrier to capture without light. Any error in HSE06's gap passes into these energies. Stiff modes rule the phonons' mean energy, and far softer ones the atoms' motion, so that Huang–Rhys factor can't be trusted. In our tests in GaN, this method's emission peaks were 0.15 to 0.9 eV too low.", "At a charge of 0 and −1 it has in effect become Hg on Te's site beside a vacancy of Hg. No barrier to that change was calculated, so a plain vacancy may persist, with other levels. Only the nearest neighbours are listed, so longer bonds may be left out."]}, "run_times": {"this_property": ["Our DFT code, r²SCAN single point, 2 runs (8 atoms): 10 s (48 k-points) and 29 s (200 k-points) on 4 vCPUs (AMD EPYC).", "Our DFT code, r²SCAN single point with band energies (8 atoms, 120 k-points, bands at 172 k-points): 16 s on 16 vCPUs (AMD EPYC).", "Our DFT code, r²SCAN single point with band energies (8 atoms, 120 k-points, bands at 10 k-points): 18 s on 4 vCPUs (AMD EPYC).", "Our DFT code, HSE06 single point with band energies, 2 runs (8 atoms, 75 k-points): 2.0 min (bands at 2 k-points) and 2.6 min (bands at 5 k-points) on 16 vCPUs (AMD EPYC).", "Our DFT code, HSE06 single point (8 atoms, 75 k-points): 38 s on 16 vCPUs (AMD EPYC).", "Our DFT code, r²SCAN single point with band energies (8 atoms, 100 k-points, bands at 4 k-points): 21 s on 4 vCPUs (Intel Xeon Platinum 8488C).", "Our DFT code, r²SCAN DFPT permittivity and Born charges with their ground state (8 atoms, 45 k-points): 9.5 min on 4 vCPUs (Intel Xeon 6975P-C).", "Our DFT code, r²SCAN DFPT Γ-point phonons with their ground state (8 atoms, 45 k-points): 36 min on 4 vCPUs (AMD EPYC 9R45).", "pydefect, finite-size charge corrections, 16 runs: 1 to 3 s each on 4 vCPUs (AMD EPYC), summing to 40 s.", "Its runs, timed or not, include those on the perfect crystal, and any on an element, but not those behind its hull of competing phases."]}}